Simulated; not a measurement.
{"title": "HI breaking the Si–Si dimer bond of (*Si)₂(*SiH)SiI, on Si(100)-(2×1), with one H on each dimer atom", "sort": "cleavage of a dimer bond", "process": "chemical etching, by neutral molecules or atoms in a vacuum, with no ions, light or solvent", "equation": "(*Si)₂(*SiH)SiI + HI(g) → (*Si)₂SiI₂ + *SiH₂", "notation": "A star marks an atom that is bound to the rest of the solid, a dot a dangling bond, and (g) one molecule or atom in the gas.", "surface": "Si(100)-(2×1), with one H on each dimer atom. On the reacting Si atom, I took the place of H.", "molecules": ["HI, hydrogen iodide"], "series": [{"series": "A molecule breaks one of a surface atom's bonds (the proton's relay: none; the surface: Si(100)-(2×1), with one H on each dimer atom; the site: 1; the bond: to *SiH (a dimer bond); the atom's end groups: I; the atom's bonds to the solid: 3)", "what_changes": "the etchant", "here": "HI"}, {"series": "A molecule breaks one of a surface atom's bonds (the etchant: HI; the proton's relay: none; the surface: Si(100)-(2×1), with one H on each dimer atom; the site: 1; the atom's end groups: I; the atom's bonds to the solid: 3; the kind of bond: one to the solid)", "what_changes": "the bond", "here": "to *SiH (a dimer bond)"}, {"series": "A molecule breaks one of a surface atom's bonds (the etchant: HI; the proton's relay: none; the atom's end groups: I; the atom's bonds to the solid: 3; the kind of bond: one to the solid)", "what_changes": "the surface and its site, and where an atom has unlike bonds the one that breaks", "here": "Si(100)-(2×1), with one H on each dimer atom; site 1; (*Si)₂(*SiH)SiI; bond to *SiH (a dimer bond)"}, {"series": "A molecule breaks one of a surface atom's bonds (the etchant: HI; the proton's relay: none; the surface: Si(100)-(2×1), with one H on each dimer atom; the site: 1; the atom's end groups at first: I; the kind of bond: one to the solid; the earlier steps' gas: HI)", "what_changes": "the number of earlier steps on that atom, and where an atom has unlike bonds the one that breaks", "here": "0, (*Si)₂(*SiH)SiI, bond to *SiH (a dimer bond)"}, {"series": "A molecule breaks one of a surface atom's bonds (the etchant: HX; the proton's relay: none; the surface: Si(100)-(2×1), with one H on each dimer atom; the site: 1; the bond: to *SiH (a dimer bond); the atom's end groups: X; the atom's bonds to the solid: 3)", "what_changes": "the halogen X", "here": "I"}], "method": {"slab": "The slab was cut from the bulk crystal, with 7 atomic layers and an H-capped back. The lowest 2 layers and their H are held. For this record DFT relaxed all but the 32 held atoms of the slab's 80 (Si₅₆H₂₃I), in a periodic cell of 10.87 by 10.87 Å at 90° (1.18 nm²) that is 25 Å high. The cell's sides and the held atoms' places were set beforehand, with our DFT code, another plane-wave PAW code.", "dft": "Plane-wave PAW DFT in VASP 6.6.1, with a cutoff of 500 eV, a 2×2 mesh of k-points shifted from Γ by 0.5 and 0.5 of a step, Gaussian smearing of 0.01 eV and a dipole correction. Each gas is one molecule in a box, at the same cutoff. The PAW datasets are VASP's H_GW, I and Si, whose projectors are applied in real space on slabs. Structures were converged on r²SCAN+rVV10's own forces, to 0.03 eV/Å unless a doubt says otherwise, by our optimiser, in which a learned potential only chooses the next point. Each energy is then a single point from a fresh start, with its total moment held at a whole number. Where a closed shell on a slab had orbitals that polarise easily, or a narrow gap, a start with opposed moments was tried too, and a triplet if that won, if the gap was narrow or, in r²SCAN+rVV10, if one atom had filled and empty levels close together. A molecule with a small gap was tried at other total moments. Other methods began from r²SCAN+rVV10's moments, and on a slab kept an open shell's total. The lowest state is given, and that search can miss a lower one. The values in HSE06-D3(BJ), rev-vdW-DF2 and RPBE are such single points on r²SCAN+rVV10's structures, and not those methods' own minima or saddles. RPBE has no dispersion term, so can put a state that dispersion binds, as it does a large adsorbed molecule, far too high. Short launches in RPBE start each run, seed its spins, and print the charges of r²SCAN+rVV10's orbitals, which they then hold still. Their energies and forces, of which VASP can warn, aren't used. HSE06's exact exchange is on VASP's coarser grid (PRECFOCK = Fast), which by an estimate puts about 1% of such cases off by 0.02 to 0.05 eV, or over 10% of a small value.", "search": "Paths were searched with the potential PET-MAD (PET-MAD-S 1.6, learned from r²SCAN without spin), with D3(BJ) added. From 1 choice of reacting atoms it relaxed 240 poses with the bonds half made, tried to climb from 6 of them to saddles, and drove the bonds from 78 other starts, and found 0 paths. A path, or another reaction altogether, may exist. Beside those counts, a second search from 24 new starts, with another learned potential, offered DFT no further path.", "zero_point_terms": "They are harmonic, from the vibrations of 10 atoms at and around the reacting bonds, with all the others held. DFT's are from central differences of 0.03 Å, which soften the turning of an X–H, so that a free H₂'s or HF's reads up to about 200i cm⁻¹. "}, "known_errors": ["Where 17 saddles from the same search were set against experiments, mostly for small molecules on silicon and metals, r²SCAN+rVV10's energy from the gas was off by 0.38 eV on average (70% of their mean size), and too low in 16. Against seven measured activation energies of eliminations from silanes, halodisilanes and germanes in the gas, r²SCAN+rVV10 with zero-point terms was off by 0.18 eV on average (8%), and missed our mark on the changes between like reactions (0.28 eV off, or about 100% of their mean size). On those molecules ωB97M-V (7%) and CCSD(T) (5%) met our marks. The highest step of one atom's removal didn't predict the measured activation energies of eight whole etches of Si and SiO₂, and missed our mark. Three of those, all by halogens or their atoms, had a stage for which no path to a stable product was found, and the other five were off by 0.8 eV on average (about 80%). These checks, and any counts of repeated searches, are from calculations in our DFT code, another code. The quickest 26 of 28 steps that were searched afresh in both codes had the same sort of outcome, though in one a search found only a part of the path. Their r²SCAN+rVV10 barriers and other energies differed by a mean 0.018 eV (under 2%), and by at most 0.05 eV but for two reaction energies (0.13 and 0.28 eV), whose searches probably found different products. The other 2 weren't compared.", "In a random 44 steps with a whole barrier, a harder search from another seed moved that by a mean 0.04 eV (3%), and lowered no highest saddle by over 0.05 eV, but in two it found only a barrier 0.3 or 0.5 eV (5 or 48%) higher. Of eight with a partial or stray path, it lowered one by 1.05 eV (75% of those barriers' mean). Of 11 with no barrier, it gave a saddle in one. ", "Energies are electronic ones, extrapolated to no smearing, with no zero-point, thermal or entropy terms and no spin–orbit coupling. They hold for this slab and coverage, and the slab's size wasn't varied for this case."], "doubts": ["This is the flat monohydride, whereas a wafer that was last cleaned in HF is rougher and richer in H."], "reacting_bonds": {"mechanism_searched": "The reacting Si atom gains I, and the Si atom from which it parts gains H.", "where_the_product's_search_began": "directly", "bonds_to_form": ["Si49–I81", "Si52–H82"], "bonds_to_break": ["I81–H82", "Si49–Si52"]}, "outcome": "No path for this step was found, so the barrier is unknown. The search ended thus: “The search with the potential found no path.” The product is the lowest that a separate search with the potential found, relaxed by DFT.", "values": [{"quantity": "barrier", "definition": "No path was found.", "eV": null}, {"quantity": "reaction energy", "definition": "The energy of the surface after the step less that of the reactants apart. It's negative where the step releases energy.", "eV": {"r²SCAN+rVV10": -0.15, "HSE06-D3(BJ)": -0.41, "rev-vdW-DF2": -0.21, "RPBE": 0.72}, "agreement": "The slab's 3 methods with dispersion agree on the sign, and span 0.26 eV, or 173% of r²SCAN+rVV10's value. RPBE, without dispersion, has the opposite sign to r²SCAN+rVV10.", "zero_point_term_to_add_eV": {"r²SCAN+rVV10": 0.09}}], "states": {"about": "All of these are r²SCAN+rVV10's, unless a key names another method. An atom's number is its place in the cell, and a bonded neighbour is any atom within about 1.3 times the sum of the covalent radii, which at a saddle can be a mere contact. Energies count from the surface before the step, with any arriving gas far away. Stiff vibrations are the harmonic ones above 1300 cm⁻¹, of the atoms around the reacting bonds alone. A slab's gap and edges are those of the whole thin slab at its k-points, surface states and underside included, so they aren't the material's own. Those points omit Γ, so they can overstate even the slab's gap, and serve only to compare states. Where a molecule has no bound empty level, its LUMO is a state of its box. The dipole is the whole cell's, and is positive where its positive end is on top. Bader's charges are left out where their basins were doubtful, and on a slab with covalent bonds between like atoms, where their signs can mislead. Hirshfeld's are on another scale, and are usually several times smaller. ", "in_order": [{"state": "the surface before the step", "is": "a minimum", "lengths_Å": {"Si49–Si52": 2.41}, "stiff_vibrations_per_cm": [2166], "bonded_neighbours_Å": {"Si49": "Si48 2.35, Si41 2.35, Si52 2.41, I80 2.48", "Si52": "H75 1.49, Si44 2.35, Si43 2.36, Si49 2.41"}, "hirshfeld_charges_e": {"Si49": 0.05, "Si52": 0.07}, "gap_eV": {"r²SCAN+rVV10": 1.68, "HSE06-D3(BJ)": 2.11}, "band_edges_from_the_vacuum_eV": {"r²SCAN+rVV10": {"highest_filled": -5.44, "lowest_empty": -3.76}, "HSE06-D3(BJ)": {"highest_filled": -5.7, "lowest_empty": -3.59}}, "dipole_e_Å": -0.08}, {"state": "the arriving gas", "is": "a molecule of HI", "lengths_Å": {"I81–H82": 1.61}, "stiff_vibrations_per_cm": [2345], "bonded_neighbours_Å": {"I81": "H82 1.61", "H82": "I81 1.61"}, "hirshfeld_charges_e": {"I81": -0.04, "H82": 0.04}, "homo_lumo_gap_eV": {"r²SCAN+rVV10": 5.61, "HSE06-D3(BJ)": 6.2}}, {"state": "the surface after the step", "is": "a minimum", "energy_eV": -0.15, "lengths_Å": {"Si49–I81": 2.47, "Si52–H82": 1.48, "I81–H82": 2.92, "Si49–Si52": 4.42}, "stiff_vibrations_per_cm": [2106, 2207], "bonded_neighbours_Å": {"Si49": "Si48 2.35, Si41 2.35, I80 2.46, I81 2.47", "Si52": "H82 1.48, H75 1.50, Si44 2.35, Si43 2.35", "I81": "Si49 2.47", "H82": "Si52 1.48"}, "hirshfeld_charges_e": {"Si49": 0.1, "Si52": 0.09, "I81": 0.03, "H82": -0.07}, "gap_eV": {"r²SCAN+rVV10": 1.74, "HSE06-D3(BJ)": 2.17}, "band_edges_from_the_vacuum_eV": {"r²SCAN+rVV10": {"highest_filled": -5.34, "lowest_empty": -3.6}, "HSE06-D3(BJ)": {"highest_filled": -5.6, "lowest_empty": -3.43}}, "dipole_e_Å": -0.01}]}, "structures": {"about": "Positions in Å of the reacting groups and the atoms that hold them, with the vacuum along +z. The minima and saddles are r²SCAN+rVV10's. The slab is periodic in its plane, so two bonded atoms may be printed a cell apart.", "the surface before the step": "Si41 4.16 6.73 13.71; Si43 4.00 1.43 13.72; Si44 6.72 4.15 13.72; Si48 1.42 3.99 13.71; Si49 3.23 4.92 14.89; Si52 4.93 3.22 14.94; H75 5.28 2.88 16.35; I80 2.54 5.59 17.18", "the surface after the step": "Si41 4.14 6.78 13.74; Si43 4.02 1.36 13.74; Si44 6.80 4.14 13.74; Si48 1.38 4.01 13.74; Si49 2.78 5.37 15.05; Si52 5.90 2.26 14.83; H75 6.88 1.27 14.28; I80 1.41 6.69 16.61; I81 4.07 4.13 16.76; H82 6.08 2.07 16.28"}, "run_times": ["r²SCAN+rVV10 relaxation in VASP, with the learned potential PET-MAD choosing the steps (80 atoms): 955 s on 16 vCPUs (AMD EPYC).", "r²SCAN+rVV10 single point in VASP, after a rough start in RPBE, 3 runs (80 to 82 atoms): 238 to 301 s each on 32 vCPUs (AMD EPYC).", "search for the step's paths with the learned potential PET-MAD and D3(BJ), 2 runs (82 atoms): 3,184 to 8,756 s each on 16 vCPUs (AMD EPYC).", "starts for a second search with the learned potential PET-MAD and D3(BJ), 2 runs (82 atoms): 174 to 240 s each on 8 vCPUs (AMD EPYC).", "searches for saddles and their ends with a learned potential, and not DFT, 2 runs (82 atoms): 79 to 200 s each on one shared H100.", "search for the lowest product with the learned potential PET-MAD and D3(BJ) (82 atoms): 351 s on 16 vCPUs (AMD EPYC).", "r²SCAN+rVV10 relaxation in VASP, with the learned potential PET-MAD choosing the steps, 2 runs (80 to 82 atoms): 229 to 283 s each on 32 vCPUs (AMD EPYC).", "r²SCAN+rVV10 relaxation of a molecule in VASP, with the learned potential PET-MAD choosing the steps (2 atoms): 52 s on 8 vCPUs (AMD EPYC).", "r²SCAN+rVV10 single point of a molecule in VASP, after a rough start in RPBE (2 atoms): 125 s on 8 vCPUs (AMD EPYC).", "rev-vdW-DF2 single point of a molecule in VASP, after a rough start in RPBE (2 atoms): 33 s on 8 vCPUs (AMD EPYC).", "RPBE single point of a molecule in VASP, after a rough start in RPBE (2 atoms): 17 s on 8 vCPUs (AMD EPYC).", "HSE06-D3(BJ) single point of a molecule in VASP, after a rough start in RPBE (2 atoms): 26 s on 8 vCPUs (AMD EPYC).", "rev-vdW-DF2 single point in VASP, after a rough start in RPBE, 2 runs (80 to 82 atoms): 208 to 263 s each on 16 vCPUs (AMD EPYC, Intel Xeon).", "RPBE single point in VASP, after a rough start in RPBE, 2 runs (80 to 82 atoms): 286 to 381 s each on 16 vCPUs (AMD EPYC).", "HSE06-D3(BJ) single point in VASP, after a rough start in RPBE, 2 runs (80 to 82 atoms): 990 to 1,111 s each on 32 vCPUs (AMD EPYC).", "r²SCAN+rVV10 force constants by finite differences in VASP, 2 runs (80 to 82 atoms): 2,867 to 5,803 s each on 32 vCPUs (AMD EPYC, Intel Xeon).", "r²SCAN+rVV10 force constants by finite differences in VASP (2 atoms): 300 s on 8 vCPUs (AMD EPYC)."]}